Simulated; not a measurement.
{"material": "LaZn₄ on AlGaN₂(000-1)", "family": "contacts to nitride semiconductors", "design": {"semiconductor": "AlGaN2", "face": "(000-1)", "contact": "LaZn4"}, "name": "LaZn₄ on AlGaN₂(000-1)", "semiconductor": "AlGaN2", "semiconductor_face": "(000-1)", "contact": "LaZn4", "contact_structure": "relaxed from COD 2018489", "contact_space_group": "Cmcm", "spin": "none, so any magnetic order is left out", "terminating_element": null, "segregated_element": null, "method": "Periodic cells of alternating semiconductor and contact, each with two interfaces and its own orientation of the contact, which takes the strain. The learned potential PET-MAD chose each cell's endings and arrangement. Our DFT code then relaxed all but the semiconductor's middle in r²SCAN (PAW, 480 eV). A barrier joins r²SCAN's Fermi level to the bulk's HSE06 band edges through the electrostatic potential in that middle, with spin–orbit coupling in the valence edge. It is the named face's, and the interface energy is the mean of that face's and the opposite one's. The interface energy is against the bulk semiconductor and the strained contact, whose strain energy is the learned potential's, at the chemical potentials given, which are in the middle of any range that is left free, and against the pure element for any added atoms. That with no reservoir has each cell at the potentials that favour it least, of those that the two crystals allow with the difference between the two mixed elements held as given. A relaxation has settled once its forces are under 0.12 eV/Å and the next step promises under 0.03 eV, or once they are under 0.35 eV/Å and two steps have gained under 0.03 eV.", "check_against_measurements": {"summary": "This method failed its comparison with measurements on such contacts. Against published electron barriers of 13 contacts on GaN and AlN, it was 1.16 eV off (root mean square), though studies of n-type and p-type layers differ by more than that among themselves. Within one study, the difference between two contacts was 1.00 eV off, which is worse than the 0.42 eV of predicting none. AlGaN₂, BN, most compounds and interface energies are unchecked. That comparison came before the search was made to favour stoichiometric faces, and a rerun of most of its cases was still worse than predicting none. The calculated gaps of GaN and AlN are 3.15 and 5.61 eV, against a measured 3.43 (Liu et al., MRS Proceedings) and 6.02 (Physical Review B 82, 075208, 2010). So these values are this method's, and aren't known to be a real contact's.", "properties": {}}, "notes": ["with one cell, the barrier is that of the arrangement found, and another search could give a different one", "across this face the ordered alloy is a stack of pure planes, and each face is tried with only three of its four endings, so which parent compound's layer the contact meets, and a surplus of up to a plane, needn't be a preference", "on this polar face the barrier is rough, as the potential's slope in the semiconductor's middle is followed in a straight line to the face", "every interface is clean and at 0 K; the search lets the outer 3 to 4 Å of each crystal mix, which for a reactive metal can take up most or all of the contact, as that may be only 11 Å thick", "the search is short and can miss the lowest arrangement, and the barriers have no image lowering or band bending", "the k-mesh is shifted to leave out the zone's centre, so states at a band's very edge aren't sampled; a negative barrier means that the Fermi level lies in the band, and its size is rough", "VASP supplied the band edges' small steps from the k-mesh to the true extrema, and the spin–orbit shift", "the two mixed elements' chemical potentials differ as the energies of formation of AlN and GaN do, or as nearly as the contact allows", "in choosing the cells, any more or less N than a stoichiometric face has was priced at whichever end of the semiconductor's range of chemical potentials favours it least", "AlGaN₂ is an ordered crystal, which stands for the alloy with equal parts", "the search could add or remove outer atoms, so the element that meets the contact needn't be the one that usually ends this face"], "electron_barrier_eV": 2.16, "hole_barrier_eV": 2.02, "hse06_band_gap_eV": 4.18, "interface_energy_J_per_m2": 1.09, "interface_energy_with_no_reservoir_J_per_m2": 1.62, "values_are": "means over the cells", "cells_without_a_result": 0, "barrier_standard_error_eV": 0.27, "barrier_standard_error_is": "from the 0.27 eV by which such a contact's cells usually scatter", "chemical_potentials_against_the_elements_eV": {"Al": -2.6, "Ga": -0.65, "N": -0.65, "La": -0.94, "Zn": -0.23}, "cells": [{"contact_face": "(001)", "contact_strains_percent": [6.7, 0.2], "area_angstrom2": 34.3, "formula": "Al16Ga16La6N33Zn17", "electron_barrier_eV": 2.16, "hole_barrier_eV": 2.02, "interface_energy_J_per_m2": 1.09, "rough_electron_barrier_at_the_opposite_face_eV": 0.75, "k_mesh": [6, 6, 1], "largest_force_eV_per_angstrom": 0.048, "relaxation_settled": true, "thickest_mixed_layer_angstrom": 0.0, "contact_atoms": 23, "contact_atoms_over_3.6_angstrom_from_the_semiconductors": 17, "structure_from_the_learned_potential": {"lattice_angstrom": [[6.291, 0.0, 0.0], [3.145, 5.448, 0.0], [1.564, -1.74, 34.996]], "species": ["Zn", "Zn", "La", "Zn", "Zn", "La", "Zn", "N", "La", "Ga", "Ga", "N", "N", "N", "Ga", "N", "Ga", "Al", "Al", "Al", "Al", "N", "N", "N", "N", "Ga", "Ga", "Ga", "Ga", "N", "N", "N", "N", "Al", "Al", "Al", "Al", "N", "N", "N", "N", "Ga", "Ga", "Ga", "Ga", "N", "N", "N", "N", "Al", "Al", "Al", "Al", "N", "N", "N", "N", "Ga", "Ga", "Ga", "Ga", "N", "N", "N", "N", "Al", "Al", "Al", "Al", "N", "N", "N", "N", "Zn", "La", "Zn", "Zn", "Zn", "La", "Zn", "Zn", "Zn", "Zn", "Zn", "La", "Zn", "Zn", "Zn"], "cartesian_positions_angstrom": [[6.463, 2.169, -14.06], [3.338, 5.002, -13.989], [3.343, 1.318, -13.88], [5.182, 3.869, -12.645], [7.864, 3.774, -12.662], [6.518, 1.035, -11.218], [6.502, 4.774, -10.564], [4.623, 0.912, -9.926], [3.524, 2.864, -10.156], [6.313, 3.649, -8.174], [4.697, 0.85, -7.972], [3.162, 5.527, -7.264], [1.524, 2.687, -7.29], [4.737, 2.708, -7.337], [1.613, 0.867, -8.19], [6.28, 5.421, -7.285], [3.114, 3.666, -7.268], [0.012, 0.074, -5.348], [7.806, 2.683, -5.374], [6.287, 5.437, -5.415], [4.775, 2.696, -5.386], [4.712, 0.908, -4.814], [6.29, 3.628, -4.807], [1.586, 0.904, -4.794], [3.146, 3.633, -4.944], [4.718, 0.908, -2.846], [6.291, 3.632, -2.846], [1.573, 0.908, -2.846], [3.145, 3.632, -2.846], [0.0, 0.0, -2.178], [7.864, 2.724, -2.178], [6.291, 5.448, -2.178], [4.718, 2.724, -2.178], [0.0, 0.0, -0.286], [7.864, 2.724, -0.286], [6.291, 5.448, -0.286], [4.718, 2.724, -0.286], [4.718, 0.908, 0.286], [6.291, 3.632, 0.286], [1.573, 0.908, 0.286], [3.145, 3.632, 0.286], [4.718, 0.908, 2.252], [6.291, 3.632, 2.252], [1.573, 0.908, 2.252], [3.145, 3.632, 2.252], [0.0, 0.0, 2.919], [7.864, 2.724, 2.919], [6.291, 5.448, 2.919], [4.718, 2.724, 2.919], [0.002, 0.0, 4.812], [7.864, 2.723, 4.81], [6.292, 5.448, 4.815], [4.719, 2.727, 4.81], [4.721, 0.913, 5.384], [6.292, 3.629, 5.393], [1.572, 0.908, 5.39], [3.144, 3.63, 5.393], [4.725, 0.923, 7.334], [3.135, 3.629, 7.352], [1.572, 0.907, 7.349], [6.296, 3.626, 7.353], [3.158, 0.003, 7.982], [9.43, 5.446, 8.008], [4.712, 2.738, 8.037], [1.571, 2.716, 8.046], [3.185, 0.021, 9.842], [6.279, 0.014, 9.884], [4.714, 2.726, 9.922], [1.555, 2.668, 9.946], [4.726, 0.931, 10.459], [1.588, 0.835, 10.508], [6.292, 3.666, 10.553], [3.128, 3.656, 10.59], [4.837, 0.925, 12.438], [4.922, 4.689, 12.396], [8.216, 3.712, 12.386], [6.722, 2.084, 13.984], [3.106, 2.07, 14.056], [8.06, 5.042, 15.232], [4.921, 3.289, 15.358], [1.757, 0.417, 15.393], [6.74, 2.137, 16.793], [3.106, 2.124, 16.802], [4.934, 0.94, 18.202], [4.925, 4.633, 18.181], [8.072, 3.831, 18.206], [6.725, 2.144, 19.585], [3.106, 2.116, 19.571]]}, "structure_relaxed_in_r2scan": {"lattice_angstrom": [[6.291, 0.0, 0.0], [3.145, 5.448, 0.0], [1.55, -1.601, 35.162]], "species": ["Zn", "Zn", "La", "Zn", "Zn", "La", "Zn", "N", "La", "Ga", "Ga", "N", "N", "N", "Ga", "N", "Ga", "Al", "Al", "Al", "Al", "N", "N", "N", "N", "Ga", "Ga", "Ga", "Ga", "N", "N", "N", "N", "Al", "Al", "Al", "Al", "N", "N", "N", "N", "Ga", "Ga", "Ga", "Ga", "N", "N", "N", "N", "Al", "Al", "Al", "Al", "N", "N", "N", "N", "Ga", "Ga", "Ga", "Ga", "N", "N", "N", "N", "Al", "Al", "Al", "Al", "N", "N", "N", "N", "Zn", "La", "Zn", "Zn", "Zn", "La", "Zn", "Zn", "Zn", "Zn", "Zn", "La", "Zn", "Zn", "Zn"], "cartesian_positions_angstrom": [[6.509, 2.098, -14.092], [3.364, 4.935, -14.03], [3.396, 1.19, -13.968], [5.207, 3.796, -12.668], [7.904, 3.682, -12.691], [6.515, 0.912, -11.229], [6.506, 4.736, -10.609], [4.589, 0.853, -9.921], [3.485, 2.759, -10.279], [6.302, 3.659, -8.182], [4.69, 0.849, -7.982], [3.156, 5.52, -7.256], [1.529, 2.707, -7.284], [4.745, 2.705, -7.319], [1.604, 0.883, -8.2], [6.272, 5.427, -7.28], [3.124, 3.668, -7.399], [0.007, 0.057, -5.357], [7.82, 2.699, -5.384], [6.282, 5.44, -5.42], [4.761, 2.704, -5.39], [4.71, 0.91, -4.803], [6.288, 3.631, -4.798], [1.58, 0.91, -4.79], [3.149, 3.635, -4.879], [4.718, 0.908, -2.846], [6.291, 3.632, -2.846], [1.573, 0.908, -2.846], [3.145, 3.632, -2.846], [0.0, 0.0, -2.178], [7.864, 2.724, -2.178], [6.291, 5.448, -2.178], [4.718, 2.724, -2.178], [0.0, 0.0, -0.286], [7.864, 2.724, -0.286], [6.291, 5.448, -0.286], [4.718, 2.724, -0.286], [4.718, 0.908, 0.286], [6.291, 3.632, 0.286], [1.573, 0.908, 0.286], [3.145, 3.632, 0.286], [4.718, 0.908, 2.252], [6.291, 3.632, 2.252], [1.573, 0.908, 2.252], [3.145, 3.632, 2.252], [0.0, 0.0, 2.919], [7.864, 2.724, 2.919], [6.291, 5.448, 2.919], [4.718, 2.724, 2.919], [-0.001, -0.002, 4.818], [7.86, 2.72, 4.816], [6.289, 5.446, 4.822], [4.716, 2.725, 4.816], [4.719, 0.911, 5.376], [6.289, 3.626, 5.387], [1.569, 0.907, 5.384], [3.14, 3.628, 5.386], [4.725, 0.919, 7.339], [3.129, 3.623, 7.357], [1.566, 0.905, 7.355], [6.291, 3.619, 7.36], [3.155, -0.001, 7.958], [9.428, 5.439, 7.996], [4.706, 2.731, 8.021], [1.566, 2.712, 8.04], [3.186, 0.017, 9.83], [6.276, 0.004, 9.893], [4.703, 2.718, 9.929], [1.544, 2.67, 9.964], [4.723, 0.922, 10.447], [1.59, 0.832, 10.48], [6.276, 3.665, 10.514], [3.122, 3.648, 10.583], [4.891, 0.867, 12.448], [4.996, 4.715, 12.413], [8.32, 3.68, 12.436], [6.731, 2.094, 14.012], [3.234, 2.061, 14.057], [8.114, 5.048, 15.272], [4.959, 3.373, 15.392], [1.823, 0.488, 15.424], [6.739, 2.158, 16.823], [3.156, 2.169, 16.822], [4.935, 0.959, 18.262], [4.93, 4.674, 18.258], [8.085, 3.814, 18.249], [6.733, 2.185, 19.706], [3.13, 2.145, 19.662]]}}], "notes_on_the_results": {"notes": ["the search could add or remove atoms at the chemical potentials given, as if from a reservoir, and the interface energy includes what that gained; had the two crystals been their only source, with pure elements left over or the alloy's proportions shifted, the same cells would give 1.62 J/m², or less if those elements reacted in turn"]}, "run_times": ["structure search with the learned potential PET-MAD (88 atoms): 483 s on 16 vCPUs (AMD EPYC).", "r²SCAN relaxation in our DFT code (88 atoms): 167 s on 16 vCPUs (Intel Xeon).", "r²SCAN single point in our DFT code (88 atoms): 443 s on 16 vCPUs (Intel Xeon)."]}